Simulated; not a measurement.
{"formula": "Rh2As", "space_group": "Fm-3m", "property": "orbital make-up of the electronic states", "method": {"name": "r²SCAN, with Löwdin's projections of the states", "program": "our DFT code", "known_error": "In our tests on 61 crystals, our DFT code and VASP agreed within 0.05 eV on a centre and 1 point on a share nine times in ten, but another choice of orbitals often changes a share by 10 to 60% of itself, and typically moves a centre by 0.1 eV, or by 0.3 for an early metal's d and 0.7 for a metal's p."}, "notes": ["Our DFT code projects the states on free atoms' orbitals, made orthogonal by Löwdin's method, and our own script averages over energy, so counts and shares are approximate.", "A shell's centre is the mean energy of the middle 80% of its filled states, over all its element's atoms, and its marks are the means around their 10% and 90% points. Its count includes its share of the bonds, so a formally empty shell has one too.", "Energies are from the Fermi level, and states are counted down to −12 eV, or −17 for As 4s and As 4p. A shell may have gaps between its marks, so its centre is a mean and needn't be a level. Weight in a distant band can pull a mark far out, and the centre too.", "Densities of states are of both spins, and are converged to about 5%, except beside narrow peaks and in dips. Those at the Fermi level are averaged over about 0.1 eV, so beside a steep edge they take in its tail.", "The rest of the states lies in shells that aren't named, such as most elements' outer s, or in no orbital, as between the atoms. Most metals' empty p shells aren't projected on, so their neighbours' counts and shares take in part of that weight."], "values": {"filled_shells": {"Rh 4d": {"electrons_per_atom": 8.3, "centre_eV": -2.62, "lower_mark_eV": -5.3, "upper_mark_eV": -0.9}, "As 4s": {"electrons_per_atom": 1.5, "centre_eV": -12.65, "lower_mark_eV": -13.1, "upper_mark_eV": -7.8}, "As 4p": {"electrons_per_atom": 3.3, "centre_eV": -5.34, "lower_mark_eV": -6.6, "upper_mark_eV": -2.4}}, "states_at_the_fermi_level_per_eV_per_atom": 0.34, "mean_states_per_eV_per_atom_in_ranges_from_the_fermi_level": {"−1.5 to 0 eV": 1.02, "−0.3 to 0 eV": 0.39, "0 to 0.3 eV": 0.31, "0 to 1.5 eV": 0.37}, "shares_at_the_fermi_level_percent": {"Rh 4d": 76, "As 4p": 13, "As 4s": 3, "the rest": 7}, "states_at_the_fermi_level_per_eV_per_atom_of_its_element": {"Rh 4d": 0.39, "As 4s": 0.033, "As 4p": 0.13}}, "structure": {"cell": {"a": 5.692}, "sites": [["Rh", "8c", 0.25, 0.25, 0.25], ["As", "4a", 0, 0, 0]], "relaxed_in": "r²SCAN", "starting_structure": "a calculated one from the Materials Project"}, "ground_state": {"method": "r²SCAN", "program": "our DFT code", "energy_above_hull_meV_per_atom": 0, "magnetic_order": "none"}, "notes_on_the_results": {"notes": ["Within 1.5 eV of the Fermi level the density of states, per eV and atom and averaged over about 0.1 eV, is highest (1.73) at −1.00 eV. It stays above half of that from −2.48 to −0.63 eV. Within 1.5 eV of the Fermi level it is lowest (0.18) at +0.75 eV."]}, "run_times": {"this_property": ["Our DFT code, r²SCAN single point with density of states (3 atoms, 11×11×11 k-mesh, 20×20×20 k-mesh for the density of states): 3 s on 4 vCPUs (AMD EPYC)."]}}